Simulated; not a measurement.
{"formula": "YRu4P12", "space_group": "Im-3", "property": "core-level binding energy in X-ray photoemission", "of": {"line": "P 2p3/2"}, "method": {"name": "HSE06 without the valence electrons' spin–orbit coupling, with a core electron lifted to the Fermi level on one atom in a supercell of 34 atoms, and the valence electrons relaxed (ΔSCF)", "program": "dft", "known_error": "In our tests without moments, this calculation in HSE06 missed 25 measured lines of B to Ti by 0.45 eV on average, mostly on the low side."}, "notes": ["The energies are the calculation's own, with no measured line to set their scale. In the supercell, the DFT code's search for a lower state of the electrons was off. Satellites, vibrations and surfaces are left out."], "values": {"binding_energy_from_the_fermi_level_eV": 128.58, "counted_from": "the Fermi level"}, "structure": {"cell": {"a": 8.051}, "sites": [["Y", "2a", 0, 0, 0], ["Ru", "8c", 0.25, 0.25, 0.25], ["P", "24g", 0, 0.1426, 0.357]], "relaxed_in": "r²SCAN", "starting_structure": "a calculated one from the Materials Cloud three-dimensional crystals database, as copied in the data set Massive Atomic Diversity"}, "ground_state": {"method": "r²SCAN", "program": "dft", "energy_above_hull_meV_per_atom": 50, "magnetic_order": "none"}, "notes_on_the_results": {"notes": ["The same calculation in plain r²SCAN gives 130.50 eV. Part of that difference is the core's own, and alike in all of the element's crystals."]}, "run_times": {"this_property": ["HSE06 single point (17 atoms, 108 k-points): 35 s on 16 vCPUs (AMD EPYC).", "HSE06 ΔSCF core-level binding energy from a ground state and a spin-polarised core-hole run (34 atoms, 54 k-points): 28 min on 32 vCPUs (AMD EPYC).", "r²SCAN single point (17 atoms, 108 k-points): 8 s on 4 vCPUs (AMD EPYC).", "r²SCAN ΔSCF core-level binding energy from a ground state and a spin-polarised core-hole run (34 atoms, 54 k-points): 1.8 min on 16 vCPUs (AMD EPYC).", "Together these used 15 vCPU-hours."]}}